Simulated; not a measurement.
{"formula": "Fe2Pd8Sn", "space_group": "C2/m", "property": "magnetic ground state among collinear orders", "method": {"name": "r²SCAN", "program": "dft", "known_error": "On metals of V to Ni other than oxides and halides in our tests, it told rightly whether a magnet has a net moment or is an antiferromagnet in 82 of 96, made strong magnets' net moments 14% too large on average, and gave moments to 13 of 22 that have no magnetic order. Its competing phases and elements may have used any of our builds. Put on one zero, their energies agreed within 0.13 meV per atom in nine of ten, but about one magnetic run in fifty ended in another state."}, "notes": ["The moments are spins alone, and a site's is that within a sphere whose radius is about 0.4 of its atom's shortest bond.", "A label such as Pd1 counts that element's sites, in the structure's order.", "The values with spin–orbit coupling rest on a further run, with no atom moved and the spins started along c. All the others leave it out.", "Moments that are too large can reverse the polarisation's sign, as they do in iron.", "r²SCAN puts the magnetic metals Cr, Fe and Co too low in energy beside many of their compounds, so one that has been made can seem unstable, most of all where that element is among its competing phases.", "In our tests r²SCAN made most magnetic metals' net moments too large, a few by over half. A weak moment can be several times too large, and even a large one may not be real."], "caution": "Some of these results are doubtful; see the notes after them.", "values": {"magnetic_order": "ferromagnetic", "kind_of_order_is_decided_in_this_method": true, "net_moment_μB_per_formula_unit": 8.22, "magnetisation_T": 0.58, "site_moments_μB": {"Fe": 3.5, "Pd1": 0.22, "Pd2": 0.19, "Pd3": 0.23, "Pd4": 0.12}, "spin_polarisation_at_fermi_level_percent": -47, "with_spin_orbit": {"sizes_of_spin_moments_μB": {"Fe": 3.5, "Pd": {"from": 0.12, "to": 0.24}}, "net_spin_moment_μB_per_formula_unit": 8.24}, "without_it_on_the_same_k_points": {"sizes_of_spin_moments_μB": {"Fe": 3.5, "Pd": {"from": 0.12, "to": 0.24}}, "net_spin_moment_μB_per_formula_unit": 8.26}, "list_of_orders": [{"order": "parallel spins", "energy_meV_per_magnetic_atom": 0}, {"order": "spins opposed in none of the Fe–Fe pairs at 2.99 Å, none at 4.62 Å and half at 5.91 Å", "energy_meV_per_magnetic_atom": 10.4}, {"order": "spins opposed in none of the Fe–Fe pairs at 2.99 Å, none at 4.62 Å and all at 5.91 Å", "energy_meV_per_magnetic_atom": 24}, {"order": "spins opposed in none of the Fe–Fe pairs at 2.99 Å, all at 4.62 Å and none at 5.91 Å", "energy_meV_per_magnetic_atom": 37}, {"order": "spins opposed in all of the Fe–Fe pairs at 2.99 Å, none at 4.62 Å and none at 5.91 Å", "energy_meV_per_magnetic_atom": 75}]}, "structure": {"cell": {"a": 13.865, "b": 4.007, "c": 6.189, "beta": 106.39}, "sites": [["Fe", "4i", 0.2781, 0, 0.3486], ["Pd", "4i", 0.101, 0, 0.4672], ["Pd", "4i", 0.1813, 0, 0.9229], ["Pd", "4i", 0.3483, 0, 0.7847], ["Pd", "4i", 0.4557, 0, 0.2683], ["Sn", "2a", 0, 0, 0]], "relaxed_in": "r²SCAN", "starting_structure": "a calculated one from the Alexandria database"}, "ground_state": {"method": "r²SCAN", "program": "dft", "energy_above_hull_meV_per_atom": 24}, "notes_on_the_results": {"notes": ["By their coarse meshes of k-points, the list's energies can be several meV off.", "The polarisation is averaged over about 0.1 eV, and is negative since it favours the minority spin.", "This is the lowest state found from 14 collinear starts. The list's distances and energies, per Fe, are from rougher runs with fewer k-points, on the structure relaxed from parallel spins. With the two compared states relaxed and with the full k-points, the best other state of short period (spins opposed in none of the pairs at 2.99 Å, none at 4.62 Å and all at 5.91 Å) lies 22 meV per Fe higher. An order that turns over less often, as with two layers up and two down, or unevenly, as with one spin in four, lies closer to parallel spins, at +11.0 meV per Fe with the full k-points, but isn't counted as the best other state. The list leaves out further states, from +50 up."]}}